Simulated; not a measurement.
{"material": "amorphous SiO₂/largely crystalline HfO₂ with an oxide layer of 50% Dy and 50% Po", "family": "dipole layers between amorphous silica and largely crystalline hafnia", "design": {"dopant": "Dy", "codopant": "Po", "share": 50}, "added_cations_1e14_per_cm2": {"Dy": 3.63, "Po": 3.63}, "method": "Learned potentials made this structure. NEP89 quenched the two films, and PET-MAD relaxed them, and then, with every mass set to 25 u, melted the middle of the stack at 5000 K, held it at 3200 K for 4.5 ps, cooled it to 1400 K in 9 ps and then to 100 K, and relaxed it. r²SCAN in our DFT code at 500 eV (PAW, Γ point, dipole correction) then relaxed it for up to 12 steps, towards 0.12 eV/Å. Atoms tagged 0 stayed where the potentials put them, and those tagged 2 moved as one body. The undoped stacks' and crystalline oxides' values were calculated beforehand in our DFT code, with the same PAW files. A threshold shift is the vacuum step of a blank, which is the same stack with a layer of HfO₂, less this stack's. The learned potential is poor for open 4f shells, so it melted Y in place of Dy, and only the DFT relaxation tells the two apart. There Dy is trivalent, with its 4f electrons held in the core, so their levels are left out of the gap.", "check_against_measurements": "This method missed its check: for six elements, differences between mean shifts were 0.32 V off, where 0.25 was allowed and predicting no change gives 0.44. That supports a large change's direction, and not its size. The other quantities are unchecked. Measured with Dy alone, in other stacks: about −0.25 V from a 1 nm cap, of which an unknown share reached the interface (Van Elshocht et al., Journal of Vacuum Science and Technology B 27, 209, 2009). No measured shift was compared for Po.", "limits": "There is no silicon channel, gate metal or fixed charge, and the layer was put at the interface by hand. The potentials have no explicit long-range electrostatics. PET-MAD's energies favour large dipoles more than r²SCAN's do, so it probably exaggerates differences between layers. The slab's free faces can set its gap. The melt's height is fixed by an assumed volume for each oxide, which the added thickness mostly repeats.", "note": "This is one small glass. Its step scatters from glass to glass by 0.6 to 1.2 V, depending on the layer, so only the mean of many is a prediction. A state's shares are as our DFT code divides it among the atoms, and another division would give other shares.", "caution": "Some of these results are doubtful; see the notes after them.", "zero_of_the_shifts": "The blank only adds HfO₂ to HfO₂, which should shift nothing, yet its vacuum step lies 0.26 ± 0.05 V from that of the stack with no layer, for an unknown cause. So the zero of these shifts is unsure by about that much, and those from the blank were mostly more negative than the measured ones.", "threshold_shift_of_all_cells_V": {"mean": -0.681, "standard_error": 0.073, "cells": 126, "mean_from_the_stack_with_no_layer": -0.402}, "r2SCAN": {"vacuum_step_hafnia_less_silica_eV": -0.66, "slab_gap_eV": 2.817, "highest_filled_state_shares": {"Si": 0.0, "O": 0.95, "Hf": 0.05, "Po": 0.0, "Dy": 0.0}, "lowest_empty_state_shares": {"Si": 0.03, "O": 0.48, "Hf": 0.0, "Po": 0.49, "Dy": 0.0}, "threshold_shift_V": -1.034, "largest_force_left_eV_per_angstrom": 0.25, "dopants": {"Dy": {"effective_coordination_number": 5.7, "oxygen_bond_angstrom": 2.264, "share_of_its_oxygens_on_Si": 0.35, "share_of_its_oxygens_on_Hf": 0.6}, "Po": {"effective_coordination_number": 3.63, "oxygen_bond_angstrom": 2.085, "share_of_its_oxygens_on_Si": 0.53, "share_of_its_oxygens_on_Hf": 0.27}}, "Si_O_Si_bridges": 42, "oxygens_on_one_Si": 12, "O_O_bonds": 0}, "structure_from_the_learned_potentials": {"cell_angstrom": [10.5, 10.5, 29.0], "elements": "Si O O O O O Si O O O O O Si Si O Si O O O Si O O O Si O Si Si Si O O Si Si O Si Si Si O O O Si Si O Si O O Si O O O O O Si O Si O O O O Si O Si O Si O O O O O O O O O O O O O O O Hf Hf O O O O O Hf Hf Hf Hf O O O O O O O Hf O Hf Hf O Hf O Hf Hf O O O O O Hf O O O O O O Hf O O O Hf O O Hf Hf O Hf O O Hf O Hf Hf O Hf O O O O O O Hf Hf O O O Po O O O O O Po O O Dy O Dy O Dy Po Dy O Po O", "tags": "1101111100111111100001001000011101100010000010000010101010100010111001111112221212212121112122112122222122211121121221121211111222122122111222111111111111111111111111", "positions_angstrom": [[1.297, 1.641, 10.754], [2.082, 5.474, 10.106], [5.498, 1.942, 7.576], [8.478, 7.971, 15.968], [5.485, 2.125, 12.199], [2.027, 0.285, 10.187], [2.266, 6.774, 9.23], [2.061, 0.721, 14.459], [8.62, 5.064, 6.476], [3.021, 6.167, 7.782], [2.166, 2.993, 10.832], [6.828, 3.121, 10.129], [1.611, 9.302, 10.863], [5.818, 1.928, 10.588], [5.253, 5.601, 13.941], [9.708, 4.47, 12.69], [4.919, 7.32, 12.007], [2.45, 4.68, 5.573], [6.457, 4.384, 7.805], [3.416, 8.642, 6.037], [3.221, 0.674, 7.216], [7.926, 5.588, 9.211], [1.993, 8.897, 6.833], [6.089, 3.212, 6.754], [3.454, 1.416, 16.544], [8.752, 9.887, 7.098], [2.376, 6.126, 6.267], [6.188, 8.374, 7.588], [5.011, 3.895, 5.75], [4.378, 1.773, 9.718], [5.0, 5.72, 12.33], [1.155, 0.09, 13.285], [9.232, 0.253, 5.798], [7.455, 4.617, 10.476], [3.326, 1.64, 14.939], [0.744, 7.982, 7.36], [3.233, 3.182, 7.568], [9.786, 8.64, 7.27], [0.821, 7.37, 8.825], [7.53, 5.58, 7.592], [8.826, 3.444, 6.377], [0.48, 1.343, 7.416], [0.002, 1.269, 5.856], [3.533, 9.895, 5.007], [2.643, 8.137, 10.183], [3.462, 3.5, 5.969], [7.404, 2.807, 5.906], [4.726, 8.61, 6.97], [8.807, 0.345, 8.417], [3.287, 2.171, 5.062], [7.585, 8.744, 11.846], [3.953, 1.818, 8.118], [0.804, 4.747, 12.307], [2.821, 0.724, 5.61], [3.575, 4.943, 12.069], [9.991, 2.781, 5.449], [10.148, 10.037, 13.658], [9.069, 2.975, 7.919], [6.064, 1.61, 13.656], [6.768, 6.92, 7.17], [9.789, 1.638, 8.476], [0.836, 6.633, 6.429], [2.144, 4.525, 11.409], [7.237, 9.408, 6.924], [2.058, 9.476, 12.466], [10.407, 1.893, 9.932], [9.515, 3.09, 13.514], [3.229, 7.18, 5.356], [1.272, 0.677, 5.095], [8.829, 4.461, 11.314], [6.617, 0.508, 10.476], [6.126, 8.385, 9.212], [1.234, 7.042, 18.045], [9.057, 5.329, 20.23], [9.201, 7.186, 18.368], [10.155, 5.278, 23.944], [2.098, 5.284, 23.983], [7.666, 3.536, 22.175], [2.56, 1.751, 18.523], [0.95, 0.028, 23.564], [9.446, 5.226, 16.664], [10.192, 3.527, 21.987], [2.099, 8.777, 23.984], [3.283, 5.617, 16.411], [4.899, 5.29, 23.925], [10.162, 6.982, 16.508], [3.53, 8.782, 22.449], [0.018, 3.511, 19.828], [2.632, 5.278, 18.53], [9.027, 8.759, 20.358], [4.901, 1.789, 23.927], [6.897, 5.463, 15.949], [10.192, 7.03, 21.987], [4.941, 7.034, 21.967], [3.795, 8.822, 20.36], [6.267, 1.763, 19.973], [8.783, 5.285, 22.471], [3.941, 10.359, 18.404], [8.782, 1.785, 22.471], [0.95, 7.03, 23.566], [7.668, 7.037, 22.176], [6.191, 0.038, 23.559], [4.9, 8.787, 23.923], [2.56, 8.761, 18.638], [0.951, 3.529, 23.566], [2.412, 0.03, 22.166], [4.94, 3.533, 21.971], [3.808, 7.051, 18.555], [1.085, 8.721, 20.077], [3.824, 5.189, 20.275], [6.192, 3.536, 23.558], [9.135, 10.371, 18.335], [6.698, 7.034, 18.343], [7.34, 5.287, 23.988], [9.103, 1.715, 20.358], [2.414, 3.533, 22.169], [10.155, 8.786, 23.943], [7.823, 8.761, 18.668], [1.435, 0.022, 18.313], [2.102, 1.779, 23.983], [1.489, 3.502, 18.267], [6.192, 7.037, 23.556], [7.236, 0.502, 13.464], [1.101, 7.139, 15.151], [5.288, 6.985, 19.872], [7.874, 5.237, 18.445], [3.762, 1.817, 20.197], [3.531, 1.782, 22.452], [7.342, 1.789, 23.993], [7.664, 0.039, 22.177], [5.232, 3.542, 19.757], [7.34, 8.788, 23.989], [3.53, 5.284, 22.451], [5.231, 10.494, 19.904], [2.411, 7.032, 22.164], [8.782, 8.788, 22.47], [6.388, 5.196, 19.988], [1.136, 5.316, 19.997], [3.999, 3.68, 18.147], [4.939, 0.035, 21.97], [10.16, 1.779, 23.94], [10.19, 0.026, 21.984], [10.488, 7.005, 19.913], [10.474, 0.028, 19.846], [1.088, 1.772, 20.037], [9.035, 5.53, 13.771], [6.363, 8.808, 20.118], [8.842, 10.426, 12.026], [5.507, 8.151, 15.491], [0.81, 1.307, 12.256], [10.494, 9.227, 10.886], [6.498, 2.77, 14.728], [6.514, 10.316, 17.994], [7.052, 7.081, 14.686], [4.756, 0.818, 14.423], [6.26, 5.23, 11.417], [4.977, 4.147, 15.914], [3.071, 8.745, 16.51], [4.924, 10.05, 16.441], [3.514, 3.159, 14.586], [7.869, 1.719, 18.551], [5.692, 9.081, 11.069], [8.472, 3.919, 15.17], [9.141, 3.475, 18.4], [3.12, 7.209, 15.158], [6.61, 3.634, 17.935]]}, "structure_after_r2SCAN": {"cell_angstrom": [10.5, 10.5, 29.0], "elements": "Si O O O O O Si O O O O O Si Si O Si O O O Si O O O Si O Si Si Si O O Si Si O Si Si Si O O O Si Si O Si O O Si O O O O O Si O Si O O O O Si O Si O Si O O O O O O O O O O O O O O O Hf Hf O O O O O Hf Hf Hf Hf O O O O O O O Hf O Hf Hf O Hf O Hf Hf O O O O O Hf O O O O O O Hf O O O Hf O O Hf Hf O Hf O O Hf O Hf Hf O Hf O O O O O O Hf Hf O O O Po O O O O O Po O O Dy O Dy O Dy Po Dy O Po O", "tags": "1101111100111111100001001000011101100010000010000010101010100010111001111112221212212121112122112122222122211121121221121211111222122122111222111111111111111111111111", "positions_angstrom": [[1.419, 1.56, 10.618], [2.093, 5.486, 10.123], [5.498, 1.942, 7.576], [8.751, 7.48, 15.726], [5.691, 1.947, 12.05], [2.138, 0.23, 9.987], [2.294, 6.738, 9.19], [2.173, 0.426, 14.363], [8.62, 5.064, 6.476], [3.021, 6.167, 7.782], [2.259, 2.923, 10.545], [6.998, 2.904, 9.948], [1.776, 9.25, 10.67], [5.936, 1.759, 10.432], [5.505, 5.176, 13.761], [9.82, 4.1, 12.474], [5.147, 7.086, 11.97], [2.45, 4.68, 5.573], [6.457, 4.384, 7.805], [3.416, 8.642, 6.037], [3.221, 0.674, 7.216], [8.02, 5.523, 9.158], [1.993, 8.897, 6.833], [6.089, 3.212, 6.754], [3.804, 0.958, 16.249], [8.752, 9.887, 7.098], [2.376, 6.126, 6.267], [6.188, 8.374, 7.588], [5.011, 3.895, 5.75], [4.431, 1.708, 9.692], [5.17, 5.463, 12.194], [1.312, -0.086, 13.12], [9.232, 0.253, 5.798], [7.589, 4.412, 10.311], [3.554, 1.237, 14.684], [0.744, 7.982, 7.36], [3.233, 3.182, 7.568], [9.786, 8.64, 7.27], [0.841, 7.344, 8.816], [7.53, 5.58, 7.592], [8.826, 3.444, 6.377], [0.48, 1.343, 7.416], [0.002, 1.269, 5.856], [3.533, 9.895, 5.007], [2.793, 8.102, 10.015], [3.462, 3.5, 5.969], [7.404, 2.807, 5.906], [4.726, 8.61, 6.97], [8.807, 0.345, 8.417], [3.287, 2.171, 5.062], [7.956, 8.514, 11.445], [3.953, 1.818, 8.118], [0.928, 4.419, 12.215], [2.821, 0.724, 5.61], [3.697, 4.761, 11.932], [9.991, 2.781, 5.449], [10.281, 9.881, 13.411], [9.069, 2.975, 7.919], [6.209, 1.216, 13.42], [6.768, 6.92, 7.17], [9.789, 1.638, 8.476], [0.836, 6.633, 6.429], [2.251, 4.385, 11.282], [7.237, 9.408, 6.924], [2.211, 9.339, 12.262], [10.441, 1.786, 9.938], [9.56, 2.645, 13.142], [3.229, 7.18, 5.356], [1.272, 0.677, 5.095], [8.994, 4.237, 11.082], [6.65, 0.312, 10.264], [6.061, 8.309, 9.204], [1.512, 6.528, 17.624], [9.354, 4.693, 19.836], [9.444, 6.487, 17.967], [10.473, 4.68, 23.511], [2.416, 4.686, 23.551], [7.984, 2.938, 21.743], [2.83, 1.173, 18.167], [1.268, -0.57, 23.131], [10.119, 4.639, 16.13], [10.51, 2.93, 21.554], [2.417, 8.179, 23.551], [3.482, 5.103, 16.006], [5.217, 4.692, 23.492], [10.519, 6.456, 16.113], [3.848, 8.184, 22.016], [0.269, 2.926, 19.366], [2.895, 4.708, 18.117], [9.339, 8.157, 19.895], [5.219, 1.191, 23.494], [7.295, 4.925, 15.713], [10.51, 6.432, 21.555], [5.259, 6.436, 21.534], [4.136, 8.211, 19.927], [6.575, 1.187, 19.538], [9.101, 4.688, 22.039], [4.228, 9.798, 18.022], [9.1, 1.188, 22.038], [1.268, 6.432, 23.133], [7.986, 6.44, 21.743], [6.509, -0.56, 23.126], [5.218, 8.189, 23.49], [2.859, 8.196, 18.243], [1.269, 2.931, 23.133], [2.73, -0.568, 21.733], [5.258, 2.935, 21.538], [4.078, 6.476, 18.119], [1.393, 8.142, 19.671], [4.114, 4.626, 19.852], [6.51, 2.939, 23.126], [9.428, 9.779, 17.896], [6.941, 6.446, 17.941], [7.658, 4.689, 23.555], [9.392, 1.153, 19.881], [2.732, 2.935, 21.736], [10.473, 8.188, 23.51], [8.126, 8.164, 18.193], [1.721, -0.549, 17.904], [2.419, 1.181, 23.55], [1.758, 2.906, 17.855], [6.51, 6.439, 23.123], [7.264, 0.022, 13.068], [1.383, 6.78, 14.689], [5.543, 6.442, 19.457], [8.087, 4.688, 18.158], [4.075, 1.263, 19.783], [3.849, 1.184, 22.019], [7.66, 1.191, 23.561], [7.982, -0.559, 21.744], [5.513, 2.964, 19.356], [7.657, 8.191, 23.556], [3.848, 4.687, 22.018], [5.564, 9.916, 19.488], [2.729, 6.435, 21.731], [9.1, 8.19, 22.037], [6.68, 4.628, 19.632], [1.402, 4.74, 19.547], [4.273, 3.175, 17.742], [5.257, -0.562, 21.537], [10.477, 1.181, 23.507], [10.508, -0.572, 21.552], [10.775, 6.435, 19.496], [10.758, -0.558, 19.417], [1.367, 1.193, 19.643], [9.172, 5.082, 13.604], [6.691, 8.24, 19.67], [9.066, 10.237, 11.758], [5.825, 7.642, 15.244], [1.101, 1.202, 12.147], [10.65, 9.194, 10.675], [6.743, 2.209, 14.587], [6.807, 9.75, 17.561], [7.36, 6.562, 14.474], [4.884, 0.355, 14.044], [6.378, 4.973, 11.233], [5.273, 3.68, 15.679], [3.342, 8.262, 16.117], [5.192, 9.562, 16.067], [3.793, 2.738, 14.31], [8.145, 1.135, 18.093], [5.969, 8.926, 11.109], [8.799, 3.36, 15.028], [9.396, 2.934, 17.871], [3.377, 6.719, 14.803], [6.849, 3.075, 17.563]]}, "notes_on_the_results": {"known_limit": "Where our DFT code holds a lanthanide's 4f shell in the core, it uses pslibrary's PAW files with an added f projector. That projector was set by agreement with VASP, so a repeat in VASP isn't wholly independent. "}, "run_times": ["melt and quench of 2 cells with the learned potential PET-MAD, 64 runs (166 atoms): 2,064 to 7,037 s each on 4 vCPUs (AMD EPYC, Intel Xeon).", "r²SCAN relaxation in our DFT code, 128 runs (166 atoms): 518 to 2,985 s each on 16 vCPUs (AMD EPYC, Intel Xeon).", "HSE06 single point in our DFT code, 4 runs (166 atoms): 875 to 1,582 s each on 16 vCPUs (AMD EPYC, Intel Xeon)."]}